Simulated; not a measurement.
{"material": "amorphous Ge₂₁S₇₉", "family": "selector and phase-change alloys", "design": {"base": "S", "second": "Ge", "second_percent": 21, "third": null, "third_percent": 0, "fourth": null, "fourth_percent": 0}, "nominal_atomic_percent": {"Ge": 21.0, "S": 79.0}, "method": "One cell of this glass, which learned potentials quenched from the melt and DFT then relaxed. One cell's values scatter about the glass's. The melts were cooled under a load, which was chosen to bring six trial glasses near their measured densities. So fast a quench leaves more disorder than a real glass has, and the composition may really crystallise or unmix. VASP then calculated the cells in r²SCAN+rVV10 at one k-point, without spin. A learned potential proposes how the ions follow a strain or a field, and directions in which it slides are pinned. That can leave one cell's modulus a fifth too high. The moduli are Voigt's averages, an upper bound. Neighbours are counted within 0.4 Å of the sum of their covalent radii but not across four-membered rings, and their means are over the atoms. The mean bond length averages each kind of bond's median. The formation energy is from the elements' crystals and molecules, with no correction. The electrons' responses are plain r²SCAN's. The spectrum is of independent electrons on a finer mesh, with the empty bands raised by HSE06's shift. Tauc's line is fitted where α is 100,000 to 400,000 per cm. The index is at 1550 nm, from that spectrum alone. The index leaves out the defects' absorption, below the Tauc gap or under 0.25 eV in r²SCAN. A nearly gapless cell's index can be a fifth from the others'.", "check_against_measurements": {"summary": "Against measurements on chalcogenide films and glasses, this method's mean error, and its root-mean-square error in a change, were: density 3% low and 4% (32 cases, and 1 with no value); Young's modulus 14% low and 20% (32 cases); index 7% high and 11% (18 cases); dielectric constant κ 4% high and 24% (8 cases, and 2 with no value); Tauc gap 22% low and 29% (27 cases). Over amorphous materials of all sorts, they were 1% high and 2% for 50 bond lengths, and 1% high and 13% for 53 coordination numbers. Between like materials the Tauc gap did no better than predicting no change. There were too few cases to judge dielectric constant κ. No formation energy or thermal conductivity was compared.", "properties": {"density": {"bar": "met", "least_change_taken_as_resolved": "10%"}, "Young's modulus": {"bar": "missed, with an error in a change of 20%, against a bar of 13% and 44% for predicting no change", "least_change_taken_as_resolved": "22%"}, "refractive index": {"bar": "missed, with an error in a change of 11%, against a bar of 3.5% and 22% for predicting no change", "least_change_taken_as_resolved": "13%"}, "mean bond length": {"bar": "missed, with an error in a change of 2.7% among films, against a bar of 2% and 22% for predicting no change", "least_change_taken_as_resolved": "4%"}, "mean coordination number": {"bar": "missed, with an error in a change of 13% (15% among films), against a bar of 10% and 69% for predicting no change", "least_change_taken_as_resolved": "17%"}}, "failed": {"Tauc gap, between like materials": "an error in a change of 29%, against a bar of 9% and 24% for predicting no change"}}, "atoms_in_the_cell": {"Ge": 21, "S": 79}, "density_g_per_cm3": 2.407, "youngs_modulus_gpa": 11.014, "mean_coordination": 2.42, "mean_bond_length_angstrom": 2.181, "formation_energy_ev_per_atom": -0.161, "bulk_modulus_gpa": 9.699, "shear_modulus_gpa": 4.201, "failures": [], "structure_from_the_learned_potential": {"cubic_cell_side_angstrom": 14.061, "positions_angstrom": {"Ge": [[13.42, 0.697, 11.236], [3.633, 0.186, 3.161], [12.785, 11.536, 12.19], [5.958, 1.91, 12.553], [10.352, 9.737, 13.782], [5.032, 11.597, 9.497], [0.567, 5.4, 3.463], [7.324, 9.075, 0.793], [2.093, 12.324, 11.806], [11.321, 13.671, 4.717], [13.572, 11.452, 6.063], [13.981, 5.846, 11.745], [2.578, 6.161, 9.879], [5.401, 4.821, 11.32], [11.453, 3.583, 11.842], [8.631, 3.731, 12.492], [10.358, 10.516, 5.679], [1.198, 6.218, 6.683], [4.053, 13.447, 0.361], [3.124, 11.551, 6.759], [12.837, 8.168, 5.13]], "S": [[2.188, 12.586, 3.845], [0.143, 3.238, 3.956], [3.084, 11.562, 13.654], [7.363, 11.269, 0.332], [11.775, 11.023, 7.327], [10.622, 8.359, 5.247], [5.146, 8.587, 0.601], [7.174, 6.653, 7.321], [6.144, 1.475, 5.83], [10.589, 11.761, 3.853], [5.236, 13.719, 5.534], [3.724, 13.725, 6.986], [9.148, 8.654, 8.931], [7.723, 11.546, 11.355], [13.823, 1.249, 9.082], [13.656, 7.693, 7.161], [11.255, 1.043, 2.967], [11.411, 9.827, 11.835], [6.703, 9.05, 4.043], [9.949, 3.484, 4.731], [13.853, 10.016, 4.369], [8.807, 8.191, 13.438], [7.195, 10.932, 4.65], [7.434, 5.501, 11.874], [1.276, 0.278, 12.279], [1.534, 4.372, 12.24], [2.153, 6.329, 4.682], [10.763, 0.277, 8.132], [0.882, 7.434, 10.512], [9.379, 11.649, 0.468], [5.019, 6.549, 0.434], [8.314, 5.038, 7.969], [13.445, 13.564, 5.333], [4.368, 6.759, 11.065], [5.234, 13.908, 12.604], [3.122, 6.517, 7.777], [4.462, 10.167, 7.869], [1.106, 3.036, 5.756], [3.259, 12.865, 9.972], [5.318, 13.135, 2.162], [3.917, 2.392, 3.669], [12.81, 2.145, 12.819], [5.389, 3.468, 9.526], [0.832, 7.055, 0.498], [13.103, 6.673, 13.615], [11.817, 13.211, 11.13], [4.485, 2.684, 5.589], [7.35, 5.274, 4.3], [9.7, 2.766, 10.786], [8.191, 8.453, 2.749], [4.809, 5.631, 2.247], [12.745, 6.576, 3.554], [6.665, 2.119, 10.393], [1.087, 11.355, 7.637], [1.365, 5.283, 1.367], [3.405, 11.128, 4.577], [12.482, 4.93, 10.41], [9.354, 5.231, 3.836], [2.62, 0.84, 1.206], [10.277, 7.07, 9.559], [9.478, 1.969, 3.392], [13.492, 10.07, 0.795], [6.625, 13.057, 8.842], [11.733, 9.219, 1.429], [9.958, 0.549, 6.292], [8.22, 11.879, 9.401], [10.403, 4.612, 13.525], [7.212, 7.922, 8.936], [4.499, 3.527, 12.918], [8.239, 10.726, 6.402], [2.009, 4.041, 10.27], [6.451, 4.459, 2.619], [13.048, 12.016, 0.306], [11.976, 1.936, 8.533], [6.026, 10.372, 11.106], [0.119, 4.27, 7.04], [7.735, 2.205, 13.839], [0.592, 10.797, 11.233], [10.218, 5.775, 7.921]]}}, "structure_relaxed_by_dft": {"cubic_cell_side_angstrom": 14.094, "positions_angstrom": {"Ge": [[13.546, 0.783, 11.376], [3.656, 0.1, 3.299], [12.848, 11.646, 12.309], [6.001, 1.948, 12.606], [10.307, 9.807, 13.749], [5.025, 11.63, 9.556], [0.61, 5.457, 3.281], [7.273, 9.154, 0.685], [2.134, 12.396, 11.899], [11.298, 13.686, 4.879], [13.555, 11.422, 6.11], [14.081, 5.932, 11.605], [2.657, 6.183, 9.739], [5.44, 4.805, 11.245], [11.544, 3.68, 11.801], [8.693, 3.789, 12.452], [10.334, 10.453, 5.646], [1.198, 6.19, 6.56], [4.098, 13.47, 0.452], [3.049, 11.472, 6.866], [12.871, 8.176, 5.016]], "S": [[2.17, 12.55, 3.934], [0.189, 3.289, 3.771], [3.173, 11.585, 13.708], [7.34, 11.36, 0.284], [11.748, 10.889, 7.329], [10.645, 8.324, 5.083], [5.138, 8.551, 0.41], [7.161, 6.723, 7.506], [6.084, 1.341, 5.929], [10.567, 11.82, 3.904], [5.144, 13.666, 5.601], [3.682, 13.646, 7.104], [9.213, 8.766, 8.975], [7.768, 11.688, 11.335], [13.97, 1.299, 9.218], [13.678, 7.662, 7.049], [11.156, 1.127, 3.228], [11.444, 9.97, 11.845], [6.611, 9.125, 3.909], [9.516, 3.278, 5.135], [13.847, 10.081, 4.332], [8.747, 8.283, 13.328], [7.19, 10.941, 4.628], [7.474, 5.518, 11.77], [1.33, 0.307, 12.464], [1.599, 4.473, 12.151], [2.173, 6.356, 4.557], [11.052, 0.038, 8.296], [0.956, 7.493, 10.319], [9.35, 11.668, 0.545], [5.247, 6.505, 0.344], [8.331, 5.124, 8.13], [13.438, 13.566, 5.466], [4.45, 6.771, 10.932], [5.298, 13.96, 12.742], [3.163, 6.442, 7.605], [4.355, 10.097, 8.05], [1.172, 3.071, 5.559], [3.296, 12.976, 10.066], [5.324, 13.069, 2.276], [3.947, 2.322, 3.726], [12.93, 2.325, 12.869], [5.442, 3.354, 9.525], [0.892, 7.165, 0.333], [13.204, 6.823, 13.458], [11.883, 13.386, 11.329], [4.528, 2.672, 5.647], [7.294, 5.507, 4.448], [9.797, 2.771, 10.787], [8.094, 8.469, 2.635], [4.837, 5.657, 2.192], [12.818, 6.633, 3.383], [6.759, 2.091, 10.453], [1.003, 11.267, 7.718], [1.423, 5.38, 1.179], [3.358, 11.068, 4.679], [12.569, 4.974, 10.3], [9.264, 5.107, 4.206], [2.643, 0.783, 1.331], [10.373, 7.175, 9.563], [9.283, 1.825, 3.696], [13.452, 10.029, 0.794], [6.597, 13.037, 8.755], [11.653, 9.258, 1.391], [9.984, 0.317, 6.601], [8.234, 11.946, 9.379], [10.462, 4.761, 13.436], [7.277, 8.035, 9.08], [4.526, 3.564, 12.902], [8.201, 10.587, 6.374], [2.069, 4.08, 10.189], [6.401, 4.541, 2.807], [13.114, 12.025, 0.408], [12.083, 1.838, 8.666], [6.09, 10.467, 11.164], [0.138, 4.23, 6.892], [7.8, 2.309, 13.866], [0.609, 10.886, 11.328], [10.225, 5.87, 7.953]]}}, "run_times": ["melt and quench on a learned NEP in LAMMPS, and an anneal on PET-MAD-S 1.6, 6 runs (100 atoms): 1,115 to 1,192 s each on 4 vCPUs (AMD EPYC).", "r²SCAN+rVV10 relaxation in VASP, 6 runs (100 atoms): 334 to 963 s each on 16 vCPUs (AMD EPYC, Intel Xeon).", "r²SCAN response to a field in VASP, 4 runs (100 atoms): 1,026 to 2,479 s each on 16 vCPUs (AMD EPYC, Intel Xeon).", "r²SCAN+rVV10 force constants in VASP, 4 runs (100 atoms): 378 to 603 s each on 16 vCPUs (AMD EPYC, Intel Xeon).", "r²SCAN+rVV10 elastic constants in VASP, with no result: 772 s on 16 vCPUs (Intel Xeon).", "HSE06 levels in VASP, 4 runs (100 atoms): 124 to 164 s each on 16 vCPUs (AMD EPYC, Intel Xeon).", "r²SCAN optical spectrum in VASP, 4 runs (100 atoms): 409 to 645 s each on 16 vCPUs (AMD EPYC, Intel Xeon).", "r²SCAN+rVV10 elastic constants in VASP, 5 runs (100 atoms): 797 to 1,069 s each on 16 vCPUs (AMD EPYC, Intel Xeon)."]}